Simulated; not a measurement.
{"formula": "SrZn11", "space_group": "I4_1/amd", "property": "electron–phonon coupling and superconductivity", "method": {"name": "Harmonic phonons and their coupling to the electrons by linear response in r²SCAN, without spin–orbit coupling, and then the isotropic Eliashberg equations, with an assumed μ* of 0.13, the conventional value (arXiv:cond-mat/9604124), which we take at the phonons' root mean square energy", "program": "dft", "known_error": "In our tests on 39 superconductors it gave 0.3 to 5.5 times the measured transition temperature, and typically 1.3 times, on 20 its λ was typically 1.5 times the value inferred from experiment, and a few metals that hardly superconduct, or don't, got transitions of up to 12 K."}, "notes": ["The mesh of phonons stands for a supercell 14 Å wide. The electrons' smearing of 0.4 eV, with which the phonons were calculated, can hide a weak charge-density wave. For the sums over the Fermi surface, the phonons and their coupling were interpolated onto a much denser mesh.", "A transition temperature of zero means that none was found down to 0.1 K."], "values": {"electron_phonon_coupling_lambda": 0.25, "lambda_by_the_element_that_moves": {"Sr": 0.02, "Zn": 0.23}, "three_lowest_branches_share_of_lambda_percent": 8, "most_strongly_coupled_share_of_the_zone_that_gives_half_of_lambda_percent": 46, "superconducting_temperature_K": 0.0, "superconducting_temperature_at_other_mu_star_K": {"0.10": 0, "0.16": 0}, "superconducting_temperature_anisotropic_K": 0.0, "sommerfeld_coefficient_with_phonon_enhancement_mJ_per_K2_per_mol_of_formula_units": 5.8, "states_of_both_spins_at_fermi_level_per_eV_per_atom": 0.16, "plasma_energy_eV": 4.2, "root_mean_square_fermi_speed_1e6_m_per_s": 0.81, "coupling_weighted_logarithmic_mean_phonon_energy_meV": 14, "coupling_weighted_root_mean_square_phonon_energy_meV": 16, "lambda_times_mean_square_phonon_energy_meV2": 64, "phonon_energy_below_which_half_of_lambda_lies_meV": 14, "highest_phonon_energy_meV": 28}, "structure": {"origin_choice": 2, "cell": {"a": 10.594, "c": 6.801}, "sites": [["Sr", "4a", 0, 0.75, 0.125], ["Zn", "4b", 0, 0.25, 0.375], ["Zn", "8d", 0, 0, 0.5], ["Zn", "32i", 0.1231, 0.0431, 0.1817]], "relaxed_in": "r²SCAN", "starting_structure": "a measured one from the Crystallography Open Database"}, "ground_state": {"method": "r²SCAN", "program": "dft", "energy_above_hull_meV_per_atom": 16, "magnetic_order": "none"}, "notes_on_the_results": {"notes": ["With an eighth of the points on the mesh for the Fermi surface, λ comes out within 1%. The full mesh's density of states is within 3% of the converged one. The phonons' own mesh wasn't refined."]}, "run_times": {"this_property": ["r²SCAN single point (24 atoms, 32 k-points): 15 s on 4 vCPUs (Intel Xeon).", "r²SCAN single point (24 atoms, 256 k-points): 23 s on 16 vCPUs (Intel Xeon).", "r²SCAN relaxation (24 atoms, 96 k-points, 2 steps): 9 s on 16 vCPUs (Intel Xeon).", "r²SCAN DFPT electron–phonon coupling with its ground state, Boltzmann resistivity and Eliashberg equations (24 atoms, 4×4×4 k-mesh, 2×2×2 q-mesh, 12×12×12 fine k- and q-mesh): 1.9 h on 60 vCPUs (Intel Xeon).", "Together these used 116 vCPU-hours."]}}